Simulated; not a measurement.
{"material": "amorphous SiO₂/largely crystalline HfO₂ with an oxide layer of Th, at 3.6×10¹⁴ cations/cm²", "family": "thinner and thicker dipole layers between amorphous silica and largely crystalline hafnia", "design": {"dopant": "Th", "codopant": null, "share": 50, "cations": 4}, "added_cations_1e14_per_cm2": {"Th": 3.63}, "method": "Learned potentials made this structure. NEP89 quenched the two films, and PET-MAD relaxed them, and then, with every mass set to 25 u, melted the middle of the stack at 5000 K, held it at 3200 K for 4.5 ps, cooled it to 1400 K in 9 ps and then to 100 K, and relaxed it. r²SCAN at 500 eV (PAW, Γ point, dipole correction) then relaxed it for up to 12 steps, towards 0.12 eV/Å. Atoms tagged 0 stayed where the potentials put them, and those tagged 2 moved as one body. The undoped stacks' and crystalline oxides' values were calculated beforehand in the DFT code, with the same PAW files. A threshold shift is the vacuum step of a blank, which is the same stack with a layer of HfO₂, less this stack's. The blank's layer has as many cations as this one. What HSE06 adds to the blank is taken from a blank with eight. No cell was tested for whether bonds still join the silica to the hafnia.", "check_against_measurements": "At this dose the method failed its check. With La, Al and Y, mean shifts from the blank were 0.165 V off, where predicting no shift gives 0.166, though the three came out in the measured order. From the stack with no layer, which wasn't the check's zero, they were 0.05 V off. The measured values were interpolated or scaled from other doses, and the other elements and quantities are unchecked at this one. No measured shift was compared for Th.", "limits": "There is no silicon channel, gate metal or fixed charge, and the layer was put at the interface by hand. The potentials have no explicit long-range electrostatics. PET-MAD's energies favour large dipoles more than r²SCAN's do, so it probably exaggerates differences between layers. The slab's free faces can set its gap. The melt's height is fixed by an assumed volume for each oxide, which the added thickness mostly repeats.", "note": "This is one small glass. Its step scatters from glass to glass by 0.6 to 1.2 V, depending on the layer, so only the mean of many is a prediction. A state's shares are as the DFT code divides it among the atoms, and another division would give other shares.", "zero_of_the_shifts": "The blank only adds HfO₂ to HfO₂, which should shift nothing, yet its vacuum step lies 0.21 ± 0.05 V from that of the stack with no layer, for an unknown cause. So the zero of these shifts is unsure by about that much, and those from the blank were mostly more negative than the measured ones.", "threshold_shift_of_all_cells_V": {"mean": -0.391, "standard_error": 0.071, "cells": 128, "mean_from_the_stack_with_no_layer": -0.178}, "r2SCAN": {"vacuum_step_hafnia_less_silica_eV": -0.509, "slab_gap_eV": 4.121, "highest_filled_state_shares": {"Si": 0.0, "O": 0.95, "Hf": 0.04, "Th": 0.0}, "lowest_empty_state_shares": {"Si": 0.05, "O": 0.42, "Hf": 0.03, "Th": 0.5}, "threshold_shift_V": -1.464, "largest_force_left_eV_per_angstrom": 0.151, "dopants": {"Th": {"effective_coordination_number": 4.92, "oxygen_bond_angstrom": 2.298, "share_of_its_oxygens_on_Si": 0.5, "share_of_its_oxygens_on_Hf": 0.61}}, "Si_O_Si_bridges": 41, "oxygens_on_one_Si": 14, "O_O_bonds": 0}, "structure_from_the_learned_potentials": {"cell_angstrom": [10.5, 10.5, 28.0], "elements": "Si O O O O O Si Si Si O O Si O O O O Si O Si O O Si Si O O O Si O O Si O O Si Si O Si O Si O O Si Si Si O O O O O Si O O O O O O O O O Si O O O Si O Si O Si O O O Si O Hf Hf Hf O O O O O O O O O O O O Hf Hf Hf O O Hf Hf Hf O Hf Hf O Hf Hf O O O O O Hf O O O Hf Hf O Hf O O O Hf O Hf O O O O O O O O Hf O O O O O O Hf Hf Hf O Hf O O O O O Th O Th Th O Th O O O O O", "tags": "111000101110100101011000000101000111100011001001010100101011011010010101222211222112211111121122212121211122111121112212211112222212212122211122111111111111", "positions_angstrom": [[10.451, 7.01, 11.939], [9.417, 7.95, 11.1], [5.154, 9.308, 10.093], [1.648, 9.165, 5.555], [3.771, 7.743, 5.177], [7.476, 1.032, 5.818], [3.109, 0.794, 11.901], [8.667, 5.42, 8.231], [9.202, 6.502, 14.505], [3.974, 1.494, 13.07], [4.733, 3.549, 11.098], [5.131, 8.196, 5.964], [9.5, 0.401, 14.768], [7.151, 5.95, 8.112], [3.136, 3.356, 7.121], [6.955, 7.786, 12.061], [9.757, 3.975, 6.209], [9.635, 6.093, 12.986], [4.71, 3.02, 7.093], [8.18, 1.923, 17.196], [1.66, 4.404, 9.256], [0.182, 9.459, 6.171], [2.316, 7.725, 5.874], [6.136, 0.165, 7.841], [9.752, 8.157, 5.834], [8.655, 4.036, 7.398], [6.038, 0.501, 6.281], [0.354, 3.195, 11.036], [9.465, 2.635, 5.404], [0.322, 4.591, 10.225], [4.958, 1.707, 6.155], [1.26, 6.576, 5.454], [10.224, 6.617, 6.019], [4.096, 8.511, 11.019], [3.496, 1.409, 10.436], [4.877, 2.266, 10.147], [7.796, 9.843, 16.894], [5.891, 5.716, 7.123], [1.317, 1.88, 8.422], [0.708, 3.971, 6.926], [6.291, 10.309, 9.48], [4.018, 8.729, 15.481], [0.189, 0.71, 8.581], [9.818, 6.382, 7.59], [9.448, 1.67, 12.489], [0.458, 9.828, 7.747], [9.933, 0.17, 5.456], [6.111, 1.206, 10.317], [9.016, 1.282, 6.172], [7.155, 1.596, 13.861], [6.062, 6.858, 5.949], [9.344, 4.987, 9.67], [9.345, 1.273, 7.792], [4.539, 5.926, 8.014], [3.407, 7.547, 9.85], [2.402, 7.455, 7.484], [8.315, 9.905, 12.62], [9.585, 5.311, 5.281], [0.166, 1.635, 11.465], [7.943, 6.951, 17.35], [4.741, 8.423, 7.535], [3.256, 9.662, 11.818], [8.51, 0.774, 13.492], [5.104, 2.772, 8.637], [8.041, 8.793, 11.452], [5.697, 9.625, 5.458], [1.774, 3.389, 7.991], [0.836, 5.856, 11.107], [5.662, 4.224, 6.523], [2.843, 4.618, 13.897], [3.788, 7.325, 8.291], [7.645, 9.569, 10.024], [4.447, 4.537, 22.383], [7.947, 9.79, 22.401], [6.197, 1.873, 21.286], [7.947, 0.758, 21.009], [4.514, 8.267, 16.995], [5.034, 6.016, 15.582], [6.198, 8.495, 22.77], [4.448, 3.284, 20.798], [7.951, 8.539, 20.816], [5.725, 2.406, 16.367], [5.274, 8.626, 14.503], [6.195, 5.684, 22.815], [6.194, 0.438, 22.822], [6.217, 2.098, 19.079], [2.776, 7.74, 15.013], [1.019, 8.598, 18.643], [4.307, 9.117, 18.835], [5.948, 6.228, 17.392], [6.593, 4.46, 17.977], [4.447, 0.757, 21.001], [5.964, 6.946, 13.648], [0.797, 3.199, 18.674], [4.446, 9.791, 22.398], [0.946, 0.758, 21.002], [0.947, 4.538, 22.388], [8.004, 3.235, 18.727], [4.449, 8.537, 20.814], [6.458, 0.747, 17.47], [7.945, 4.537, 22.386], [2.437, 10.082, 18.635], [2.697, 0.441, 22.819], [3.294, 2.846, 16.421], [6.038, 7.355, 19.103], [4.124, 5.098, 17.869], [2.698, 7.127, 21.295], [9.693, 3.245, 22.761], [9.691, 2.044, 19.255], [0.68, 1.887, 17.142], [4.519, 3.16, 18.08], [9.929, 6.063, 17.476], [9.7, 8.497, 22.772], [7.956, 8.583, 18.62], [1.202, 4.746, 17.498], [9.723, 9.76, 18.522], [7.948, 6.012, 21.003], [9.696, 1.876, 21.29], [4.456, 0.548, 17.702], [9.698, 7.128, 21.296], [2.699, 5.686, 22.816], [2.717, 2.376, 18.952], [6.308, 9.846, 18.962], [9.754, 7.338, 19.175], [9.802, 5.462, 15.576], [2.698, 3.246, 22.754], [0.942, 3.285, 20.804], [9.698, 0.44, 22.823], [2.697, 1.874, 21.284], [7.946, 3.285, 20.801], [2.778, 7.624, 19.213], [9.697, 5.686, 22.816], [0.948, 6.01, 21.002], [1.499, 1.03, 12.23], [0.947, 8.536, 20.814], [9.614, 0.476, 16.882], [0.947, 9.792, 22.397], [6.198, 7.128, 21.294], [6.196, 3.243, 22.755], [2.521, 0.892, 17.031], [4.363, 7.321, 12.109], [9.528, 4.518, 18.681], [4.448, 6.01, 20.997], [2.697, 8.498, 22.768], [0.996, 7.281, 17.135], [5.286, 2.818, 14.276], [0.922, 9.978, 16.504], [2.729, 5.537, 16.063], [3.488, 5.19, 11.974], [1.1, 7.915, 12.584], [1.034, 9.232, 14.364], [10.427, 0.644, 10.176], [3.26, 10.202, 15.439], [9.867, 7.964, 14.804], [7.607, 6.522, 14.588], [5.388, 5.002, 13.161]]}, "structure_after_r2SCAN": {"cell_angstrom": [10.5, 10.5, 28.0], "elements": "Si O O O O O Si Si Si O O Si O O O O Si O Si O O Si Si O O O Si O O Si O O Si Si O Si O Si O O Si Si Si O O O O O Si O O O O O O O O O Si O O O Si O Si O Si O O O Si O Hf Hf Hf O O O O O O O O O O O O Hf Hf Hf O O Hf Hf Hf O Hf Hf O Hf Hf O O O O O Hf O O O Hf Hf O Hf O O O Hf O Hf O O O O O O O O Hf O O O O O O Hf Hf Hf O Hf O O O O O Th O Th Th O Th O O O O O", "tags": "111000101110100101011000000101000111100011001001010100101011011010010101222211222112211111121122212121211122111121112212211112222212212122211122111111111111", "positions_angstrom": [[10.617, 7.109, 11.814], [9.697, 8.138, 10.949], [5.253, 9.331, 10.042], [1.648, 9.165, 5.555], [3.771, 7.743, 5.177], [7.476, 1.032, 5.818], [3.129, 0.873, 11.835], [8.667, 5.42, 8.231], [9.281, 6.504, 14.247], [4.044, 1.577, 12.939], [4.863, 3.51, 11.112], [5.131, 8.196, 5.964], [9.819, 0.53, 14.608], [7.151, 5.95, 8.112], [3.136, 3.356, 7.121], [7.25, 7.804, 11.846], [9.757, 3.975, 6.209], [9.677, 6.137, 12.707], [4.71, 3.02, 7.093], [8.498, 2.338, 16.716], [1.716, 4.439, 9.214], [0.182, 9.459, 6.171], [2.316, 7.725, 5.874], [6.136, 0.165, 7.841], [9.752, 8.157, 5.834], [8.655, 4.036, 7.398], [6.038, 0.501, 6.281], [0.421, 3.27, 10.989], [9.465, 2.635, 5.404], [0.371, 4.655, 10.182], [4.958, 1.707, 6.155], [1.26, 6.576, 5.454], [10.224, 6.617, 6.019], [4.152, 8.62, 10.959], [3.522, 1.435, 10.346], [4.933, 2.249, 10.14], [8.226, 10.216, 16.553], [5.891, 5.716, 7.123], [1.317, 1.88, 8.422], [0.708, 3.971, 6.926], [6.385, 10.342, 9.456], [4.342, 8.992, 15.078], [0.189, 0.71, 8.581], [9.818, 6.382, 7.59], [9.436, 1.829, 12.407], [0.458, 9.828, 7.747], [9.933, 0.17, 5.456], [6.186, 1.223, 10.304], [9.016, 1.282, 6.172], [7.27, 1.5, 13.944], [6.062, 6.858, 5.949], [9.369, 5.002, 9.655], [9.345, 1.273, 7.792], [4.539, 5.926, 8.014], [3.421, 7.61, 9.836], [2.402, 7.455, 7.484], [8.511, 9.985, 12.512], [9.585, 5.311, 5.281], [0.186, 1.722, 11.432], [8.294, 7.297, 16.954], [4.741, 8.423, 7.535], [3.277, 9.741, 11.729], [8.665, 0.82, 13.46], [5.104, 2.772, 8.637], [8.283, 8.906, 11.321], [5.697, 9.625, 5.458], [1.774, 3.389, 7.991], [0.95, 5.963, 10.936], [5.662, 4.224, 6.523], [3.047, 4.726, 13.59], [3.788, 7.325, 8.291], [7.785, 9.652, 9.911], [4.802, 4.876, 21.908], [8.302, 10.128, 21.926], [6.552, 2.211, 20.811], [8.302, 1.096, 20.534], [4.928, 8.563, 16.572], [5.245, 6.283, 15.201], [6.554, 8.834, 22.295], [4.803, 3.622, 20.323], [8.306, 8.877, 20.341], [6.08, 2.901, 16.057], [5.598, 8.879, 14.095], [6.55, 6.023, 22.34], [6.549, 0.777, 22.347], [6.582, 2.417, 18.628], [3.151, 7.934, 14.668], [1.387, 8.998, 18.191], [4.693, 9.468, 18.376], [6.31, 6.586, 16.945], [6.921, 4.868, 17.68], [4.802, 1.095, 20.526], [6.18, 7.061, 13.378], [1.159, 3.582, 18.226], [4.802, 10.13, 21.923], [1.302, 1.096, 20.527], [1.302, 4.877, 21.913], [8.327, 3.605, 18.26], [4.805, 8.875, 20.339], [6.818, 1.112, 16.946], [8.301, 4.875, 21.911], [2.857, 10.462, 18.299], [3.052, 0.78, 22.344], [3.665, 3.178, 15.974], [6.383, 7.712, 18.645], [4.473, 5.427, 17.471], [3.054, 7.465, 20.82], [10.049, 3.584, 22.286], [10.054, 2.329, 18.715], [1.089, 2.337, 16.652], [4.906, 3.525, 17.728], [10.252, 6.413, 17.084], [10.055, 8.836, 22.296], [8.294, 8.956, 18.192], [1.58, 5.254, 17.265], [10.047, 10.134, 18.291], [8.303, 6.351, 20.528], [10.052, 2.214, 20.815], [4.832, 0.87, 17.174], [10.054, 7.467, 20.821], [3.054, 6.024, 22.341], [3.07, 2.707, 18.501], [6.651, 10.223, 18.494], [10.158, 7.685, 18.716], [10.067, 5.553, 15.283], [3.054, 3.584, 22.279], [1.298, 3.623, 20.329], [10.053, 0.779, 22.348], [3.052, 2.213, 20.809], [8.302, 3.624, 20.326], [3.093, 7.958, 18.699], [10.052, 6.024, 22.341], [1.304, 6.348, 20.527], [1.535, 1.133, 12.16], [1.303, 8.874, 20.339], [9.992, 0.945, 16.752], [1.302, 10.13, 21.922], [6.553, 7.466, 20.819], [6.551, 3.582, 22.28], [2.886, 1.235, 16.646], [4.535, 7.442, 11.99], [9.875, 4.847, 18.27], [4.804, 6.349, 20.522], [3.052, 8.836, 22.293], [1.197, 7.763, 16.5], [5.406, 3.022, 13.991], [1.241, 10.345, 16.39], [3.067, 5.779, 15.679], [3.655, 5.33, 11.693], [1.296, 7.854, 12.578], [1.122, 9.162, 14.429], [10.426, 0.692, 10.171], [3.485, 10.393, 15.126], [9.777, 8.03, 14.488], [7.699, 6.358, 14.45], [5.574, 5.168, 12.842]]}, "run_times": ["melt and quench of 2 cells with the learned potential PET-MAD, 64 runs (156 atoms): 2,173 to 4,870 s each on 4 vCPUs (AMD EPYC, Intel Xeon).", "r²SCAN relaxation, 128 runs (156 atoms): 116 to 802 s each on 16 vCPUs (AMD EPYC, Intel Xeon).", "HSE06 single point, 4 runs (156 atoms): 356 to 681 s each on 16 vCPUs (AMD EPYC, Intel Xeon)."]}